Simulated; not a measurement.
{"formula": "Ca7Ge2NbN9", "space_group": "P2_1/m", "property": "spin–orbit splittings at the band edges", "method": {"name": "r²SCAN with spin–orbit coupling", "program": "dft", "known_error": "In our tests on 11 semiconductors with no atom heavier than tellurium, r²SCAN's split-off energies were typically 5% under the measured ones (in Carrier and Wei, arXiv:cond-mat/0403409), while its gaps are usually too narrow, and its spin splittings have had only one test against measurement (Sakano et al., arXiv:1205.3005)."}, "notes": ["The bands, and so the gap, were made self-consistent with spin–orbit coupling, with no atom moved.", "The crystal has an inversion, which with time reversal keeps every level twofold, so no band's spins are split.", "Coordinates of k are in the reciprocal axes of the conventional cell.", "The remaining notes are on the crystal's structure and ground state.", "The gap in r²SCAN is typically 20 to 30% too narrow, by our tests."], "values": {"r²SCAN_gap_without_the_coupling_eV": 2.63, "r²SCAN_gap_with_the_coupling_eV": 2.63, "valence_top_at": "near k = (0.21, 0, 0.17)", "conduction_bottom_at": "Γ", "valence_spin_splitting_meV": 0, "valence_spin_splitting_coefficient_α_eV_Å": 0, "conduction_spin_splitting_meV": 0, "conduction_spin_splitting_coefficient_α_eV_Å": 0}, "structure": {"cell": {"a": 6.064, "b": 10.076, "c": 9.06, "beta": 92.86}, "sites": [["Ca", "2e", 0.0869, 0.25, 0.2006], ["Ca", "4f", 0.0687, 0.5767, 0.1701], ["Ca", "4f", 0.2482, 0.0769, 0.5063], ["Ca", "4f", 0.4288, 0.5602, 0.835], ["Ge", "2e", 0.3202, 0.25, 0.945], ["Ge", "2e", 0.5445, 0.25, 0.7211], ["Nb", "2e", 0.7219, 0.25, 0.4355], ["N", "2e", 0.2301, 0.25, 0.7361], ["N", "2e", 0.4444, 0.25, 0.3316], ["N", "2e", 0.6371, 0.25, 0.9274], ["N", "4f", 0.117, 0.6011, 0.6575], ["N", "4f", 0.2275, 0.0926, 0.0246], ["N", "4f", 0.36, 0.6042, 0.3747]], "relaxed_in": "r²SCAN", "starting_structure": "a guess, made by putting other elements into another crystal's structure, and relaxing or resizing it with learned potentials"}, "ground_state": {"method": "r²SCAN", "program": "dft", "energy_above_hull_meV_per_atom": 0, "magnetic_order": "none"}, "notes_on_the_results": {"notes": ["Without the coupling, neither edge is a threefold level that lies clear of the other bands, so no split-off energy is given."]}, "run_times": {"this_property": ["r²SCAN+SOC single point with band energies (38 atoms, 20 k-points, with a search for the band edges over many further k-points): 52 s on 16 vCPUs (AMD EPYC)."]}}